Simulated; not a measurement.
{"title": "A matched pair for the selective deposition of Ru: Ru(dmbd)(CO)₃, with no inhibitor, on Ru(0001) and on H-terminated Si₃N₄", "precursor": "Ru(dmbd)(CO)₃ [tricarbonyl(2,3-dimethylbutadiene)ruthenium]", "co-reactant": "H₂ [hydrogen]", "series": ["Selective deposition: each precursor, with no inhibitor, on two surfaces. The first is bare Ru(0001), and the second is β-Si₃N₄(0001) with 6.0 Si–H and 6.0 NH per nm²", "Selective deposition: Ru(dmbd)(CO)₃ [tricarbonyl(2,3-dimethylbutadiene)ruthenium], with no inhibitor, on two surfaces. The first is bare Ru(0001), and the second is each member in turn"], "method": "Plane-wave PAW DFT, on periodic slabs. Learned potentials quenched any glass and proposed the poses and paths, and r²SCAN+rVV10 refined the lowest, so it gives the structures, bond lengths and charges. The other functionals' energies are single points on those structures, with hybrids only where the slab has a gap. A lower pose or path may exist, and only a few sorts of first reaction were searched.", "known_errors": "Such calculations failed our test of whether they predict a measured selectivity. A kinetic rule, which we fixed beforehand, turned their energies into a call of growth on one surface, on the other, or with no selectivity. It was right for 22 of 50 published cases (44%), where always saying “no selectivity” is right for 25. Of the 25 selective cases it got 6 and had 3 backwards, and it called 9 of the other 25 selective. Where all the functionals agreed it was right for 19 of 38. On 24 further cases it got 11, as does that same guess. This tests the slabs, the energies and that rule together, and says nothing of any one energy's accuracy. The simpler comparisons of rates that are given here weren't tested themselves, and neither they nor the methods' agreement should be read as a forecast of whether or where a film grows. Each surface is one small, ideal patch, which is taken to stay as it is. A rate is that of the most reactive site that was found, however scarce, so a face with few such sites can seem as reactive as one with many. Steps, grain boundaries, dirt, later reactions, the precursor's decomposition in the gas and the growth of nuclei are left out, so a ratio of first steps' rates isn't a film's selectivity. This method's transition states missed our check against measurements: r²SCAN+rVV10 put 18 of 19, mostly of small molecules on silicon and metals, lower against the gas than experiments do, and was off by 0.38 eV on average (76% of their mean size, or 3.7 decades in a rate at 250 °C), and rev-vdW-DF2 by 0.30 eV (59%). A second check judged r²SCAN+rVV10's mean errors by pass marks that we fixed beforehand. Its measurements are mostly of small molecules, and its desorptions mostly of weakly bound ones, near 200 K. The 55 free-energy barriers to desorption from metals were 22% off, mostly too high, which passes, but is no better than guessing one value for all (rev-vdW-DF2 was 30% off, mostly too low, and misses). Without Au and Ag r²SCAN+rVV10's error is 32%, which would miss. The 31 on bare oxides and graphite were 18% off, which passes (rev-vdW-DF2 was 29% off, and misses). The 20 prefactors of desorption were 1.5 decades off, mostly too high, which only just passes, but is no better than guessing one value for all. The 16 free-energy barriers to a first reaction on metals were 26% off, mostly too low, which misses (rev-vdW-DF2 was 26% off, mostly too low, and misses). The 14 free-energy barriers to a layer's decomposition on metals were 51% off, mostly too high, which misses, and is no better than guessing one value for all (rev-vdW-DF2 was 50% off, and misses). The worst was four times too high, in a perfect layer that left its fragments no free site, and 3 more layers gave no value. The 10 chances that a precursor reacts at a collision were 4.2 decades off, too high in 8, which misses, and is no better than guessing one value for all (rev-vdW-DF2 was 4.0 decades off, too high in 8, and misses). About half of those references are our estimates from the dose that saturates a face, whereas the calculation is for its best site. The 12 chances that H₂ or CH₄ reacts at a collision with a metal were 1.6 decades off, too high in 12, which passes (rev-vdW-DF2 was 1.0 decades off, too high in 10, and passes). The 43 full layers' densities were 27% off, which misses. On metals the outcome was right for 42 of 43 molecules that react on heating, and 18 of 27 that leave whole, which misses. Another 5 of its slowest cases hadn't ended. No rate was checked for a precursor of Mo, Ru or Hf, on a native oxide, or for any precursor on a layer.", "definitions": "Energies are electronic ones, in eV, with no zero-point term. A binding energy, a top and a reaction energy count from the surface and the molecule apart, and are negative where they lie lower. A reaction's top is its highest saddle, or what stands in for one, and its products may lie higher still. Its barrier is that top above the whole molecule's bound state, as it's given. No barrier was searched between that state and the gas or a path's start, so the desorption barrier is taken as the binding's size. A reaction's values are those of the site where its path was followed, and its product may lie lower at another. A table of the fastest reaction's rates takes each method's own fastest at each temperature. A star marks what is bound to the surface, and ·H a molecule or ligand that has taken up a hydrogen.", "rates": {"about": "Rates are by transition-state theory, from each named method's energies on r²SCAN+rVV10's structures, with a value for each temperature. The spread is the range of the methods' logarithms. rev-vdW-DF2 and optB88-vdW are close kin, so their agreement shows little. Gases are ideal, with their translation, rigid rotation, symmetry number and spin. Calculated vibrations are r²SCAN+rVV10's harmonic ones, of the whole molecule and of the surface's light atoms that it engages. A small imaginary one counts as real, and any under 50 cm⁻¹ is raised to that. Estimated vibrations come from a rule of ours, which turns a gas's rigid motions into soft vibrations and is fitted to calculated ones, so their prefactors are only typical ones. On 919 calculated states, most of them outside that fit, it misses the free energy's thermal part by 12% on average (about 13-fold in a rate at 280 °C), and by far more with bulky ligands, so it's shifted to match a like calculated state where there is one. Every site is taken to cover 0.2 nm², to match the calculated one, to ignore its neighbours and to trap each molecule that strikes it while it's empty. Desorption follows from that by detailed balance. “At once” marks a constant over kT/h, about 10¹³ s⁻¹, where this theory fails and no spread is given. A reaction's rate is how fast an unreacted site is converted for good, if that were its only reaction. A product can fall back until its by-product leaves, or until a further step uses it up, which is assumed to take a second. Only the time that a site spends unreacted is counted, so a rate can exceed that step's. A reaction with no barrier, whose product lies below the bound molecule, is taken straight from the gas, with no wait as that molecule, so its rate is an upper limit. An H atom that splits off an arriving molecule on a metal is assumed not to return. The rate includes the wait for a molecule, so it can't exceed the collisions, and methods that all reach that limit may still differ on the barrier. Tunnelling, other conformers and a weakly bound molecule's free gliding are left out, so the spread isn't the whole error. These are single steps on an ideal face, and not rates of growth.", "celsius": [150, 250, 350], "pressures_Pa": {"precursor": 10, "co-reactant": 100}}, "surfaces": {"Ru(0001)": {"is": "bare Ru(0001)", "work_function_eV": {"r²SCAN+rVV10": 5.15}}, "H-terminated Si₃N₄": {"is": "β-Si₃N₄(0001) with 6.0 Si–H and 6.0 NH per nm²", "note": "The crystal's own narrow channels run straight through the slab, to its held back.", "slab's_band_edges_from_the_vacuum_eV": {"r²SCAN+rVV10": {"highest_filled": -5.17, "lowest_empty": -0.59}, "HSE06-D3(BJ)": {"highest_filled": -5.73, "lowest_empty": -0.74}}}}, "precursor_on_the_clean_surfaces": {"Ru(0001)": {"cell": "1.01 nm², 64 atoms before the gas, 3×3 k-points and 540 eV", "whole_molecule": {"held_by": "9 bonds between its C and the face's Ru, 3 bonds between its O and the face's Ru and 3 bonds between its Ru and the face's Ru", "shortest_distances_Å": {"its C to the face's Ru": 2.13, "its O to the face's Ru": 2.13, "its Ru to the face's Ru": 2.76}, "its_most_stretched_bond": "C–O, by 9%", "bader_charge_of_the_bound_molecule_e": -1.48, "binding_energy_eV": {"r²SCAN+rVV10": -4.14, "rev-vdW-DF2": -3.49, "optB88-vdW": -3.22, "spread": "0.92 eV (22%)"}, "vibrations": "calculated", "desorption": {"log10_prefactor_per_second_at_250_C": 20.8, "log10_rate_constant_per_second": {"r²SCAN+rVV10": [-28.4, -19.0, -12.6], "rev-vdW-DF2": [-20.7, -12.7, -7.4], "optB88-vdW": [-17.4, -10.1, -5.1], "spread": [11.0, 8.9, 7.5]}}}, "fastest_reaction_by_r²SCAN+rVV10_at_250_C": {"equation": "Ru(dmbd)(CO)₃ → Ru(dmbd)(CO)₂* + CO*", "doubts": ["Some of these results are doubtful; see the notes after them."], "sort": "scission of its Ru–CO bond", "bader_charge_of_the_gas's_atoms_at_its_end_e": -1.04, "reaction_energy_eV": {"r²SCAN+rVV10": -4.6, "rev-vdW-DF2": -3.95, "optB88-vdW": -3.8, "spread": "0.80 eV (17%)"}, "vibrations": "calculated", "notes_on_the_results": {"doubts": ["No barrier was found on the path to its product, so its rate is an upper limit.", "Its reaction energy is that of a lower form of the product, to which no way was calculated."]}}, "log10_rate_of_the_fastest_reaction_per_site_per_second": {"r²SCAN+rVV10": [4.2, 4.1, 4.1], "rev-vdW-DF2": [4.2, 4.1, 4.1], "optB88-vdW": [4.2, 4.1, 4.1], "spread": [0.0, 0.0, 0.0]}, "other_reactions": [{"equation": "Ru(dmbd)(CO)₃ → C₉H₉O₃Ru* + H*, by C–H scission", "doubts": ["Some of these results are doubtful; see the notes after them."], "r²SCAN+rVV10": {"top_eV": -3.85, "reaction_energy_eV": -4.82}, "notes_on_the_results": {"doubts": ["In its product's settled form a further bond (Ru–C) is 43% longer than in the gas, and so has all but parted.", "Its reaction energy is that of a lower form of the product, to which no way was calculated."]}}]}, "H-terminated Si₃N₄": {"cell": "1.50 nm², 141 atoms before the gas, 1×1 k-points and 540 eV", "doubts": ["Some of these results are doubtful; see the notes after them."], "whole_molecule": {"held_by": "no bond or hydrogen bond, going by distances", "shortest_distances_Å": {"its O to the face's H": 2.41}, "bader_charge_of_the_bound_molecule_e": -0.02, "binding_energy_eV": {"r²SCAN+rVV10": -0.63, "rev-vdW-DF2": -0.54, "optB88-vdW": -0.76, "HSE06-D3(BJ)": -0.73, "ωB97M-V": -0.71, "spread": "0.22 eV (35%)"}, "vibrations": "calculated", "desorption": {"log10_rate_constant_per_second": {"r²SCAN+rVV10": [11.9, "at once", "at once"], "rev-vdW-DF2": [12.9, "at once", "at once"], "optB88-vdW": [10.3, 11.8, 12.8], "HSE06-D3(BJ)": [10.7, 12.1, 13.1], "ωB97M-V": [10.9, 12.3, "at once"], "spread": [2.6, null, null]}}}, "fastest_reaction_by_r²SCAN+rVV10_at_250_C": {"equation": "Ru(dmbd)(CO)₃ → Ru(dmbd)(CO)₂* + CO", "sort": "loss of its CO to the gas", "lengths_at_its_top_Å": {"Ru–C, parting": 2.82, "Ru–N, forming": 3.02}, "barrier_eV": {"r²SCAN+rVV10": 2.4, "rev-vdW-DF2": 2.36, "optB88-vdW": 2.25, "HSE06-D3(BJ)": 2.18, "ωB97M-V": 2.33, "spread": "0.22 eV (9%)"}, "top_eV": {"r²SCAN+rVV10": 1.77, "rev-vdW-DF2": 1.82, "optB88-vdW": 1.49, "HSE06-D3(BJ)": 1.45, "ωB97M-V": 1.62, "spread": "0.37 eV (21%)"}, "reaction_energy_with_the_by_product_in_the_gas_eV": {"r²SCAN+rVV10": 1.51, "rev-vdW-DF2": 1.58, "optB88-vdW": 1.33, "HSE06-D3(BJ)": 1.2, "ωB97M-V": 1.2, "spread": "0.38 eV (25%)"}, "desorption_barrier_of_the_by_product_eV": {"r²SCAN+rVV10": 0.16, "rev-vdW-DF2": 0.13, "optB88-vdW": 0.19, "HSE06-D3(BJ)": 0.17, "ωB97M-V": 0.17, "spread": "0.06 eV (38%)"}, "vibrations": "calculated", "log10_prefactor_per_second_at_250_C": 14.3}, "log10_rate_of_the_fastest_reaction_per_site_per_second": {"r²SCAN+rVV10": [-21.1, -17.1, -14.3], "rev-vdW-DF2": [-21.7, -17.6, -14.7], "optB88-vdW": [-17.8, -14.4, -12.1], "HSE06-D3(BJ)": [-17.3, -14.0, -11.7], "ωB97M-V": [-19.4, -15.7, -13.2], "spread": [4.4, 3.6, 3.0]}, "other_reactions": [{"equation": "Si–H* + Ru(dmbd)(CO)₃ → Si–Ru(CO)₃(dmbd·H)*", "r²SCAN+rVV10": {"top_eV": 1.4, "reaction_energy_eV": 0.61}, "notes_on_the_results": {"doubts": ["At 250 °C its product mostly falls back."]}}, {"equation": "N–H* + Ru(dmbd)(CO)₃ → N–Ru(CO)₃(dmbd·H)*", "doubts": ["Some of these results are doubtful; see the notes after them."], "r²SCAN+rVV10": {"top_eV": 2.57, "reaction_energy_eV": 0.38}, "notes_on_the_results": {"doubts": ["Another proposed path, which might be lower, came to nothing in DFT.", "Its reaction energy is that of a lower form of the product, to which no way was calculated."]}}], "notes_on_the_results": {"doubts": ["D3's coefficients for Ru switch near these structures, by a step of about 0.13 eV for each such atom, so HSE06-D3(BJ)'s values are less sure."]}}}, "co_reactant_on_the_clean_surface": {"Ru(0001)": {"cell": "1.01 nm², 64 atoms before the gas, 3×3 k-points and 510 eV", "doubts": ["Some of these results are doubtful; see the notes after them."], "whole_molecule": {"held_by": "2 bonds between its H and the face's Ru", "shortest_distances_Å": {"its H to the face's Ru": 1.7}, "its_most_stretched_bond": "H–H, by 28%", "bader_charge_of_the_bound_molecule_e": -0.07, "binding_energy_eV": {"r²SCAN+rVV10": -0.68, "rev-vdW-DF2": -0.51, "optB88-vdW": -0.43, "spread": "0.25 eV (37%)"}, "vibrations": "calculated", "desorption": {"log10_prefactor_per_second_at_250_C": 14.7, "log10_rate_constant_per_second": {"r²SCAN+rVV10": [7.1, 8.5, 9.5], "rev-vdW-DF2": [9.1, 10.2, 10.9], "optB88-vdW": [10.1, 11.0, 11.6], "spread": [3.0, 2.5, 2.1]}}}, "fastest_reaction_by_r²SCAN+rVV10_at_250_C": {"equation": "H₂ → H* + H*", "doubts": ["Some of these results are doubtful; see the notes after them."], "sort": "scission of its H–H bond", "lengths_at_its_top_Å": {"H–H, parting": 1.17}, "bader_charge_of_the_gas's_atoms_at_its_end_e": -0.56, "barrier_eV": {"r²SCAN+rVV10": 0.02, "rev-vdW-DF2": 0.03, "optB88-vdW": 0.04, "spread": "0.02 eV"}, "top_eV": {"r²SCAN+rVV10": -0.66, "rev-vdW-DF2": -0.48, "optB88-vdW": -0.38, "spread": "0.28 eV (42%)"}, "reaction_energy_eV": {"r²SCAN+rVV10": -1.38, "rev-vdW-DF2": -1.17, "optB88-vdW": -1.04, "spread": "0.34 eV (25%)"}, "vibrations": "calculated", "notes_on_the_results": {"doubts": ["By r²SCAN+rVV10 at 250 °C its H could return within a second, so its rate holds only if that H is carried off."]}}, "log10_rate_of_the_fastest_reaction_per_site_per_second": {"r²SCAN+rVV10": [6.3, 6.2, 6.2], "rev-vdW-DF2": [6.3, 6.2, 6.2], "optB88-vdW": [6.3, 6.2, 6.2], "spread": [0.0, 0.0, 0.0]}, "notes_on_the_results": {"doubts": ["The bound molecule has a bond far longer than in the gas (H–H, by 28%), so it's only loosely called whole."]}}}, "comparison": {"about": "These are calculated steps on ideal slabs, and no forecast of whether or where a film grows, even where the methods agree. A rule that we built on such steps called 22 of 50 published cases of selective deposition rightly (44%), where always saying “no selectivity” gets 25. What follows comes from the same states as the rates above. The precursor's uptake is how often an empty site gains it for at least a second. Where the bound molecule stays that long, every collision is assumed to count, less any that a calculated saddle before that state turns back. Otherwise it's the collisions times the chance of its likeliest reaction that leaves its central atom there. It has a range where a product can fall back or carry that atom off, or where the whole molecule, if it ignored its neighbours, would fill most sites but leaves within a second, as the further step that uses that state up takes a second or no time. Where r²SCAN+rVV10 has a by-product leave within that second, its calculated exit is the further step, and gives no range.", "log10_of_the_precursor's_uptake_on_Ru(0001)_over_that_on_H-terminated Si₃N₄": {"r²SCAN+rVV10": ["22.1 to 25.3", "18.8 to 21.2", "16.6 to 18.4"], "rev-vdW-DF2": ["22.8 to 25.9", "19.4 to 21.7", "17.0 to 18.8"], "optB88-vdW": ["20.6 to 22.0", 18.6, 16.2], "spread": [3.9, 3.1, 2.6]}, "at_250_C": "By r²SCAN+rVV10, on Ru(0001) the precursor binds by 4.1 eV and stays, and is assumed to be taken up at every collision, which is an upper limit, as any barrier on its way in is left out. On H-terminated Si₃N₄ the precursor is taken up by reacting (Ru(dmbd)(CO)₃ → Ru(dmbd)(CO)₂* + CO), at under 10^-10 s⁻¹. Its calculated uptake is at least tenfold faster on Ru(0001) by all 3 methods."}}